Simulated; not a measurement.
{"formula": "MnGaSi", "space_group": "I4/mmm", "property": "electric field gradients and quadrupole couplings", "method": {"name": "r²SCAN", "program": "dft", "known_error": "In our tests on 74 crystals, 83 quadrupole couplings of various elements lay typically 10% from the measured ones, and within 25% four times in five, though small ones can be far off."}, "notes": ["The gradients are for atoms at rest. Vzz is the tensor's principal value of largest size. A coupling is the size of eQVzz/h, for the isotope's tabulated quadrupole moment Q (Stone, IAEA, INDC(NDS)-0833, 2021)."], "caution": "Some of these results are doubtful; see the notes after them.", "structure": {"cell": {"a": 2.94, "c": 18.331}, "sites": [["Mn", "4e", 0, 0, 0.1537], ["Ga", "4e", 0, 0, 0.4311], ["Si", "4e", 0, 0, 0.2884]], "relaxed_in": "r²SCAN", "starting_structure": "a calculated one from the Alexandria database"}, "values": {"sites": {"Mn": {"Vzz_1e21_V_per_m2": 0.95, "asymmetry": 0.0, "isotope": "55Mn", "quadrupole_coupling_size_MHz": 7.61, "highest_NQR_line_MHz": 2.28}, "Ga": {"Vzz_1e21_V_per_m2": -3.98, "asymmetry": 0.0, "Vzz_axis": "along c (along its bonds to Ga and Si)", "isotope": "69Ga", "quadrupole_coupling_size_MHz": 16.5, "highest_NQR_line_MHz": 8.24}, "Si": {"Vzz_1e21_V_per_m2": -0.66, "asymmetry": 0.0}}}, "ground_state": {"method": "r²SCAN", "program": "dft", "energy_above_hull_meV_per_atom": 122, "magnetic_order": "none"}, "notes_on_the_results": {"notes": ["By Löwdin's projections, Ga's p orbital along the axis of Vzz holds 0.75 electrons, and the two across it 0.70 each on average. These counts move charge from anions to cations, so they compare only between sites with like neighbours, and to about 0.03 electron. In our tests an imbalance of under 0.2 electron followed the gradient poorly.", "At Mn and Si, a coarser mesh of k-points may change the gradient by up to a quarter, or by 0.04 × 10²¹ V/m² where it is small."]}, "run_times": {"this_property": ["r²SCAN single point with electric field gradients (6 atoms, 5,400 k-points): 11 s on 16 vCPUs (AMD EPYC).", "r²SCAN single point with electric field gradients (6 atoms, 2,700 k-points): 20 s on 4 vCPUs (AMD EPYC).", "r²SCAN single point (6 atoms, 1,152 k-points): 14 s on 4 vCPUs (AMD EPYC).", "Together these used 5.2 vCPU-minutes."]}}